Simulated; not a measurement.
{"formula": "RbVBr3", "space_group": "P6_3cm", "property": "magnetic ground state among collinear orders", "method": {"name": "r²SCAN+U+rVV10 (U = 1 eV on V)", "program": "dft", "known_error": "On oxides and halides with a U in our tests, it told rightly whether a magnet has a net moment or is an antiferromagnet in 158 of 184, missed measured ordered moments by 0.3 μB on average, and gave an order to 10 of 11 that really have none. Its competing phases and elements may have used any of our builds. Put on one zero, their energies agreed within 0.13 meV per atom in nine of ten, but about one magnetic run in fifty ended in another state."}, "notes": ["The moments are spins alone, and a site's is that within a sphere whose radius is about 0.4 of its atom's shortest bond.", "A label such as V1 counts that element's sites, in the structure's order.", "In our tests on five chlorides and bromides, the gap in r²SCAN with a U was up to 1.5 eV too narrow."], "caution": "Some of these results are doubtful; see the notes after them.", "values": {"magnetic_order": "antiferromagnetic", "kind_of_order_is_decided_in_this_method": true, "net_moment_μB_per_formula_unit": 0.0, "site_moments_μB": {"V1": [2.54, -2.54], "V2": [2.54, -2.54]}, "list_of_orders": [{"order": "the ground state's order (spins opposed in all of the V1–V1 pairs at 3.14 Å, all of the V2–V2 pairs at 3.14 Å, all at 7.38 Å and half of the V1–V2 pairs at 7.39 Å)", "energy_meV_per_magnetic_atom": -101}, {"order": "spins opposed in all of the V1–V1 pairs at 3.14 Å, all of the V2–V2 pairs at 3.14 Å, none at 7.38 Å and all of the V1–V2 pairs at 7.39 Å", "energy_meV_per_magnetic_atom": -101}, {"order": "spins opposed in all of the V1–V1 pairs at 3.14 Å, all of the V2–V2 pairs at 3.14 Å, 2/3 at 7.38 Å and 1/3 of the V1–V2 pairs at 7.39 Å", "energy_meV_per_magnetic_atom": -101}, {"order": "parallel spins", "energy_meV_per_magnetic_atom": 0}]}, "structure": {"cell": {"a": 12.774, "c": 6.287}, "sites": [["Rb", "6c", 0.3342, 0, 0], ["V", "2a", 0, 0, 0.2056], ["V", "4b", "1/3", "2/3", 0.2742], ["Br", "6c", 0.1656, 0, 0.455], ["Br", "12d", 0.1679, 0.5008, 0.5245]], "relaxed_in": "r²SCAN+U+rVV10 (U = 1 eV on V)", "starting_structure": "a measured one from the Crystallography Open Database"}, "measured": ["The measured magnetic order is antiferromagnetic, in a triangular pattern, by susceptibility and torque measurements, at low temperature (Tanaka et al., Journal of the Physical Society of Japan, 1992).", "The measured ordered moment of its V atoms is 1.53 μB, at a low temperature, by neutron scattering (quoted by Collins and Petrenko, arXiv:cond-mat/9706153, 1997).", "A real order can be non-collinear, or repeat over a longer distance than any of the few arrangements that are calculated.", "An ordered moment that is measured by neutrons includes the orbital part, and in an antiferromagnet is lowered by zero-point fluctuations of the spins, while a calculated one is the spin within a sphere."], "ground_state": {"method": "r²SCAN+U+rVV10", "program": "dft", "energy_above_hull_meV_per_atom": 0}, "notes_on_the_results": {"notes": ["By their coarse meshes of k-points, the list's energies can be several meV off.", "Spins are opposed in all of the V1–V1 pairs at 3.14 Å and in all of the V2–V2 pairs at 3.14 Å. The spins form (101) layers 1.2 to 1.6 Å apart, two up and two down.", "This is the lowest state found from 32 collinear starts. The list's distances and energies, per V, are from rougher runs with fewer k-points, on one structure close to the final one. With the two compared states relaxed and with the full k-points, this state lies 87 meV per V below parallel spins. The list leaves out further states, from −101 up."]}}